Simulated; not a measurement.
{"formula": "AgPO3", "space_group": "P2_1/c", "property": "point defect", "of": {"defect": "Ca on Ag's site"}, "method": {"name": "HSE06 supercell at one k-point, with the atoms held where r²SCAN left them after a search in PBEsol, and corrected for its size", "program": "VASP 6.6.1, with our DFT code for the band gap and the permittivities, and pydefect 0.10.1 for the correction"}, "notes": ["Charges from +1 to −1 were calculated, in a supercell of 80 atoms whose images lie 10.4 Å apart. There, at one mean-value k-point, away from Γ, VASP relaxed twelve defect structures with PBEsol, and then, with r²SCAN, the best at each charge that the defect held. A relaxation stops, often at its first step in the second functional, once it is predicted to gain under 4 meV more in the first or 8 meV in the second, and that gain is counted. One that runs out of steps may have up to 50 meV left. The size correction (after Kumagai and Oba) uses a static permittivity of 7.1 to 10.5 by axis.", "This Ca has its usual valence at a charge of +1, so at −1 the last electrons may be trapped on the host's atoms beside it. Only the nearest neighbours are listed, so longer bonds may be left out.", "The remaining notes are on the crystal's structure and ground state.", "A crystal with this formula and space group has been made, but this one began from another, predicted structure, and needn't have the same arrangement of atoms.", "r²SCAN puts Cu's and Ag's filled d levels too high, so such a compound's gap is typically 0.8 to 1.5 eV too narrow, and can close."], "caution": "Some of these results are doubtful; see the notes after them.", "values": {"host_band_gap_eV": 3.82, "stable_charges": [1, -1], "transition_levels": [{"charges": "+1/-1", "above_valence_band_eV": 3.02, "below_conduction_band_eV": 0.8}]}, "structure": {"cell": {"a": 5.825, "b": 4.278, "c": 11.272, "beta": 109.72}, "sites": [["Ag", "4e", 0.1685, 0.139, 0.4222], ["P", "4e", 0.3563, 0.6277, 0.6709], ["O", "4e", 0.1174, 0.4928, 0.6679], ["O", "4e", 0.4335, 0.6309, 0.2868], ["O", "4e", 0.3842, 0.7256, 0.0565]], "relaxed_in": "r²SCAN", "starting_structure": "a calculated one from the Alexandria database"}, "ground_state": {"method": "r²SCAN", "program": "our DFT code", "energy_above_hull_meV_per_atom": 14, "magnetic_order": "none"}, "notes_on_the_results": {"notes": ["VASP then ran HSE06 on three of the defect's structures and on the perfect cell, with the atoms held. Those are the states that were stable in r²SCAN or might become so, and the hybrid hasn't tested any other charge. The valence-band top is the perfect cell's highest level, moved by r²SCAN's step from its k-point to the true top, and the gap of 3.8 eV is HSE06's by our DFT code.", "As the Fermi level rises through the gap, the defect's charge goes from +1 to −1. (+1/−1) lies 3.02 eV above the valence-band top and 0.80 eV below the conduction-band bottom. It takes more than one electron at once (negative U), and there the charge 0 lies 0.71 eV higher by a hydrogen-like estimate.", "Counting from the valence-band top, the study from r²SCAN's energies, in the same gap, has (+1/−1) at 2.84 eV.", "At a charge of +1, it has 5 O at 2.23 to 2.46 Å, where Ag had 3 O at 2.24 to 2.56 Å, and lies 0.8 Å off the site. At a charge of −1, it has 6 O at 2.26 to 2.56 Å, where Ag had 3 O at 2.24 to 2.56 Å, and lies 0.9 Å off the site, and one P atom has moved 0.9 Å towards the defect's site.", "At a charge of −1 the extra electrons spread widely from each of the search's usual starting structures that settled in PBEsol, whose conduction band lies too low. So four distorted starting structures were relaxed again at a k-point where that band lies 0.62 eV higher. The lowest structure that kept those electrons localised was relaxed in r²SCAN at the usual k-point, and kept them there too.", "HSE06 often makes so wide a gap too narrow, by a few tenths of an eV or, in the widest, by over 2 eV, so levels may lie further from one edge or both than is given, and one just inside the true gap may be missed.", "The remaining notes are on the crystal's structure and ground state.", "The crystal's relaxation moved far from the starting structure.", "The crystal lies 14 meV per atom above another structure of this formula, a measured one (COD 2229539) in space group P2_1/c too but with its atoms arranged differently."], "on_the_method": {"known_error": "Twenty donors' levels were 0.13 eV from measured ones on average, but the eight deeper than 0.1 eV were 0.3 off and the worst 1.2."}}, "run_times": {"this_property": ["Our DFT code, r²SCAN single point (20 atoms, 36 k-points): 13 s on 4 vCPUs (Intel Xeon).", "Our DFT code, r²SCAN single point (20 atoms, 150 k-points): 10 s on 16 vCPUs (Intel Xeon).", "Our DFT code, HSE06 single point (20 atoms, 40 k-points): 70 s on 16 vCPUs (Intel Xeon).", "Our DFT code, r²SCAN single point with band energies (20 atoms, 80 k-points, bands at 4 k-points): 25 s on 4 vCPUs (Intel Xeon).", "Our DFT code, r²SCAN DFPT Γ-point phonons, permittivity and Born charges with their ground state (20 atoms, 60 k-points, further k-points of its own for the field's response): 87 s on 16 vCPUs (Intel Xeon).", "pydefect, finite-size charge corrections, 13 runs: 1 to 2 s each on 4 vCPUs, summing to 17 s.", "Its runs, timed or not, include those on the perfect crystal, and the semilocal search for the defect's structures."]}}